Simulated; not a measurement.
{"material": "A free film of rutile (P4₂/mnm) SnO2 with (110) faces, 4 layers of cations thick, in a 2×1 cell, at its crystal's own lattice, with 2 × (O replaced by 2 F) on each face of the cell", "series": ["A free film of rutile (P4₂/mnm) SnO2 with (110) faces, 4 layers of cations thick, in a 2×1 cell, at its crystal's own lattice, with both faces ended alike. What changes is the ending.", "A free film of a compound in the phase rutile (P4₂/mnm) with (110) faces, 4 layers of cations thick, in a 2×1 cell, at its crystal's own lattice, with 2 × (O replaced by 2 F) on each face of the cell. What changes is the compound.", "A free film of rutile (P4₂/mnm) SnO2 with (110) faces, 4 layers of cations thick, in a 2×1 cell, at its crystal's own lattice, with n × (O replaced by 2 F) on each face of the cell. What changes is the number n."], "method": "Plane-wave PAW DFT in VASP 6.6.1, with static nuclei and a 600 eV cutoff, on a neutral periodic film of Sn16O28F8 with 14 Å of vacuum and a dipole correction. It was cut from the crystal's r²SCAN+rVV10 structure (indexed on a cell of 4.748, 4.748 and 3.201 Å at 90.0°, 90.0° and 90.0°), with a face of 6.401 × 6.715 Å at 90.0°. Energies are on a 2×2 k-mesh that is shifted off Γ. Levels are on a 3×4 one with Γ, which can miss a band's edge, and so are HSE06's energies, as differences from r²SCAN+rVV10's. One-shot HSE06 is HSE06's energy and levels on r²SCAN+rVV10's orbitals, without self-consistency. There is no vibrational energy, substrate or electrode. The learned potential PET-MAD, with an electrostatic term of ours, relaxed 996 arrangements of a face on 2 cuts of the crystal, with the inside held, and then 28 whole films. With its steps, r²SCAN+rVV10 relaxed 1 structure. No larger cell was searched, and no other phase unless the film fell into it. Its cations were cut only as they can be in the face's smallest cell. Every atom was free, with no symmetry. The other functionals' values are single points on that structure and on its crystal's. By our own marks, a film keeps its phase if at most a twentieth of its middle layers' bonds break, as few are new, and as vectors they lie within 0.35 Å of the crystal's on average. A bond that moves by over 1.2 Å counts as broken.", "known_errors": ["We have no measured energy for this sort of ending.", "The crystals' ionisation energies in HSE06, one-shot or self-consistent, against 9 from photoemission on oxides and GaN: 7% off on average (our mark is 10%), and 3 are too large in size; the changes between them are 71% off (mark 50%), and 24 of 27 go the right way. This missed our marks.", "A search with twice the effort, from another seed, found a lower form, by over 0.02 J/m², in 3 of 34 films with an ending or moved ions that keep their phase. The largest gain was 0.09 J/m², or 8% of their mean surface energy.", "The records give the forms so found, but a film with no such start may have missed as much.", "In PBEsol, Quantum ESPRESSO's energies for each area differ from VASP's by 1.1% on average, in 82 of our bare films.", "On average over the 16 of our bare SnO2 films that had both, one-shot HSE06 differs from self-consistent HSE06 by 1.1% in the energy for each area, +0.05 eV (+0.6%) in the ionisation energy and +0.01 eV (+0.5%) in the gap."], "thickness_at_the_crystal's_density_nm": 1.34, "r²SCAN+rVV10_phase": "Of the 60 bonds that its middle has as cut, it has broken 0, and it has made 0 new. As vectors they lie 0.04 Å from the crystal's. The coordination there is 6.0. So it keeps its phase.", "energies": {"about": "The film's energy over that of its crystal and the gases, for the area of its two faces, so it's their mean. The cell takes up 8 HF and gives off 4 H2O, as free molecules at 0 K.", "surface_energy_J_per_m2": {"r²SCAN+rVV10": 0.054, "r²SCAN": -0.096, "PBEsol": -0.038, "LDA": -0.023, "one-shot HSE06": -0.05}, "the_compound's_usual_phase": "rutile (P4₂/mnm)", "the_film's_energy_over_that_phase's_crystal_and_the_gases_meV_per_cation": {"r²SCAN+rVV10": 18.0, "r²SCAN": -32.1, "PBEsol": -12.7, "LDA": -7.8, "one-shot HSE06": -16.9}, "coverage": "4.65 × (O replaced by 2 F) per nm²", "energy_of_the_change_from_the_bare_film_eV": {"for": "each (O replaced by 2 F)", "r²SCAN+rVV10": -1.961, "r²SCAN": -1.877, "PBEsol": -1.575, "LDA": -1.837, "one-shot HSE06": -1.698, "methods_agree_on_the_sign": "yes"}}, "r²SCAN+rVV10_stress": {"about": "The film's stress beyond its crystal's, as the mean of its two faces. It's positive where a face would shrink, and x is along the cell's first axis.", "surface_stress_N_per_m": {"xx": -0.77, "yy": 1.85, "xy": 0.0}}, "levels_eV": {"the_top's_vacuum_over_the_bottom's": {"r²SCAN+rVV10": 0.0, "r²SCAN": 0.0, "PBEsol": 0.0, "LDA": 0.0}, "about_the_edges": "Against the vacuum beside each face. The film's own edges are its last filled and first empty levels, wherever in the film they lie. The crystal's edges are those of the bulk, placed by the mean potential at the middle layers' cations, so they leave out surface states and confinement.", "the_film's_own_edges": {"r²SCAN+rVV10": {"top": {"ionisation_energy": 9.93, "electron_affinity": 7.8}, "bottom": {"ionisation_energy": 9.93, "electron_affinity": 7.81}, "gap": 2.12}, "one-shot HSE06": {"top": {"ionisation_energy": 10.84, "electron_affinity": 7.61}, "bottom": {"ionisation_energy": 10.84, "electron_affinity": 7.61}, "gap": 3.23}}, "the_crystal's_edges": {"r²SCAN+rVV10": {"top": {"ionisation_energy": 9.88, "electron_affinity": 8.1}, "bottom": {"ionisation_energy": 9.88, "electron_affinity": 8.1}, "gap": 1.78}, "one-shot HSE06": {"top": {"ionisation_energy": 10.75, "electron_affinity": 7.89}, "bottom": {"ionisation_energy": 10.75, "electron_affinity": 7.89}, "gap": 2.87}}, "change_in_the_crystal's_ionisation_energy_from_the_bare_film_as_the_faces'_mean": {"r²SCAN+rVV10": 1.56, "one-shot HSE06": 1.56, "methods_agree_on_the_sign": "yes"}}, "r²SCAN+rVV10_structure": {"about": "Coordinations are Hoppe's effective ones, with their weighted bond lengths. An anion's charge is Bader's, with its hydrogens'. A face's anions are those down to 1.2 Å under its outer layer of cations.", "space_group_within_0.05_A": "P2/m", "its_cut_leaves_two_like_faces": true, "the_crystal": {"coordination": 6.0, "bond_A": 2.061, "bader_charge_e": 2.61, "anions": ["8 O on 3 cations at 2.06 Å, -1.30 e"]}, "layers_of_cations_from_the_top": {"coordination": [5.8, 6.0, 6.0, 5.8], "bond_A": [2.042, 2.061, 2.061, 2.042], "bader_charge_e": [2.64, 2.6, 2.6, 2.64]}, "spacings_between_them_A": [3.35, 3.358, 3.35], "their_changes_from_the_crystal's_percent": [-0.2, 0.0, -0.2], "each_face's_anions_and_any_foreign_ones_inside": {"top": ["2 F on 1 cation at 1.90 Å, -0.69 e", "2 F on 2 cations at 2.08 Å, -0.72 e", "4 O on 3 cations at 2.07 Å, -1.29 e"], "bottom": ["2 F on 1 cation at 1.90 Å, -0.69 e", "2 F on 2 cations at 2.08 Å, -0.72 e", "4 O on 3 cations at 2.07 Å, -1.29 e"]}, "cell_A": [[6.401, 0.0, 0.0], [0.0, 6.715, 0.0], [0.0, 0.0, 28.1]], "fractional_positions": {"F": "0.5028 0.5063 0.7501; 0.0028 0.5063 0.7501; 0.5029 0.0017 0.7227; 0.0029 0.0017 0.7227; 0.5030 0.5002 0.2772; 0.0030 0.5002 0.2772; 0.0029 0.9953 0.2499; 0.5029 0.9953 0.2499", "Sn": "0.0030 0.5022 0.6826; 0.5030 0.5022 0.6826; 0.2530 0.0020 0.6754; 0.7530 0.0020 0.6754; 0.7530 0.5017 0.5622; 0.2530 0.5017 0.5622; 0.5030 0.0017 0.5573; 0.0030 0.0017 0.5573; 0.0030 0.5010 0.4427; 0.5030 0.5010 0.4427; 0.2530 0.0011 0.4378; 0.7530 0.0011 0.4378; 0.2530 0.4999 0.3246; 0.7530 0.4999 0.3246; 0.0030 0.9997 0.3174; 0.5030 0.9997 0.3174", "O": "0.2530 0.3023 0.6789; 0.7530 0.3023 0.6789; 0.2530 0.7019 0.6782; 0.7530 0.7019 0.6782; 0.5030 0.0030 0.6307; 0.0030 0.0030 0.6307; 0.0030 0.5011 0.6083; 0.5030 0.5011 0.6083; 0.2530 0.8079 0.5593; 0.7530 0.8079 0.5593; 0.7530 0.1955 0.5590; 0.2530 0.1955 0.5590; 0.0030 0.5021 0.5153; 0.5030 0.5021 0.5153; 0.0030 0.0007 0.4847; 0.5030 0.0007 0.4847; 0.2530 0.3072 0.4411; 0.7530 0.3072 0.4411; 0.2530 0.6948 0.4407; 0.7530 0.6948 0.4407; 0.0030 0.0015 0.3917; 0.5030 0.0015 0.3917; 0.5030 0.4991 0.3692; 0.0030 0.4991 0.3692; 0.2530 0.8000 0.3218; 0.7530 0.8000 0.3218; 0.2530 0.1996 0.3211; 0.7530 0.1996 0.3211"}}, "run_times": ["a crystal's r²SCAN+rVV10 relaxation in VASP, with steps from PET-MAD (6 atoms): 398 s on 16 vCPUs (AMD EPYC).", "a search of the faces with the learned potential PET-MAD, 6 runs (24 to 52 atoms): 108 to 418 s each on 16 vCPUs (AMD EPYC, Intel Xeon).", "a film's r²SCAN+rVV10 relaxation in VASP, with steps from PET-MAD, 2 runs (24 to 52 atoms): 646 to 1,618 s each on 16 vCPUs (AMD EPYC).", "relaxations with the learned potential PET-MAD, 2 runs (52 atoms): 39 to 50 s each on 8 vCPUs (AMD EPYC, Intel Xeon).", "a film's single points in VASP, in r²SCAN+rVV10, r²SCAN, PBEsol and the LDA, with Bader's charges by critic2, 2 runs (24 to 52 atoms): 675 to 1,941 s each on 16 vCPUs (AMD EPYC).", "a film's one-shot HSE06 single point in VASP, after one in r²SCAN+rVV10 (52 atoms): 1,949 s on 32 vCPUs (Intel Xeon).", "a crystal's single points in VASP, in r²SCAN+rVV10, r²SCAN, PBEsol and the LDA, with Bader's charges by critic2, 2 runs (6 to 12 atoms): 240 to 449 s each on 8 vCPUs (AMD EPYC).", "a crystal's one-shot HSE06 single point in VASP, after one in r²SCAN+rVV10, 3 runs (6 to 12 atoms): 343 to 900 s each on 16 vCPUs (AMD EPYC, Intel Xeon).", "a crystal's single points in VASP, in r²SCAN+rVV10, r²SCAN, PBEsol and the LDA, with Bader's charges by critic2 (6 atoms): 265 s on 16 vCPUs (Intel Xeon).", "a film's one-shot HSE06 single point in VASP, after one in r²SCAN+rVV10 (24 atoms): 1,050 s on 16 vCPUs (Intel Xeon).", "a molecule's r²SCAN+rVV10 relaxation in VASP, and its single points in the other functionals, 2 runs (2 to 3 atoms): 457 to 496 s each on 16 vCPUs (AMD EPYC)."]}